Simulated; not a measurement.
{"formula": "Nb9Mo7", "space_group": "Pm-3m", "property": "optical response and colour of a metal", "method": {"name": "r²SCAN", "program": "dft", "known_error": "In our tests on 21 metals, its reflectance near 633 nm missed the measured one by 4 percentage points in the median, but by 19 to 28 in copper, TiN and AuAl₂, and in an earlier test by 38 in VN."}, "notes": ["The spectrum is that of independent particles, without local fields or spin–orbit coupling. The free electrons' damping isn't calculated, but taken as 0.1 eV. The transitions between bands are smeared by 0.1 eV, and their lifetimes, which would smooth peaks and dips, are left out.", "A reflectance is a flat surface's at normal incidence, and the colour is that of its mirror reflection in daylight. They and ε are means over polarisations. The film is free-standing and has that mean ε, and the sunlight is AM1.5G. The sphere is far smaller than the wavelength, and a value for a range is a mean over photon energy.", "The lowest plasmon is taken as the first energy at which ε₁ rises through zero with an ε₂ under 2, or under 5 if that zero is sharp. The strongest peak of energy loss can lie far higher. Over 8 eV ε₁ often grazes zero, so the plasmon can be many eV wide, and another zero could have counted. Its energy hasn't been tested against measurement."], "structure": {"cell": {"a": 6.457}, "sites": [["Nb", "1a", 0, 0, 0], ["Nb", "8g", 0.2518, 0.2518, 0.2518], ["Mo", "1b", 0.5, 0.5, 0.5], ["Mo", "3c", 0, 0.5, 0.5], ["Mo", "3d", 0.5, 0, 0]], "relaxed_in": "r²SCAN", "starting_structure": "a calculated one from the Open Quantum Materials Database"}, "values": {"unscreened_plasma_energy_of_free_electrons_eV": 7.94, "lowest_plasmon_eV": 10.98, "interband_onset_eV": null, "reflectance_percent": {"450 nm": 58, "550 nm": 56, "633 nm": 57, "650 nm": 58}, "permittivity_at_633_nm": {"ε1": -3.1, "ε2": 21}, "interband_ε2": {"0.5 eV": 61, "0.75 eV": 32, "1 eV": 27, "1.25 eV": 27, "1.5 eV": 26, "2 eV": 20, "3 eV": 20, "5 eV": 21}, "plasmonic_quality_−ε1/ε2_at_633_nm": 0.15, "colour_CIELAB": {"L*": 80, "a*": 1, "b*": -2, "C*": 2}, "sunlight_absorbed_by_an_opaque_piece_percent": 31, "daylight_through_a_10_nm_film_percent": 19, "absorption_of_a_small_sphere_in_water_um2_per_um3": {"400 to 700 nm": 11, "700 to 1350 nm": 3.8}, "mean_interband_ε2_from_800_to_2500_nm": 31}, "ground_state": {"method": "r²SCAN", "program": "dft", "energy_above_hull_meV_per_atom": 11, "magnetic_order": "none"}, "notes_on_the_results": {"notes": ["The mean ε₁ first rises through zero at 2.16 eV, but with an ε₂ of 22 that is too damped to count as a plasmon. The lowest zero that is sharp, or has little loss, is the plasmon at 10.98 eV.", "Up to 8 eV, the mean ε₂ of the transitions between bands has local peaks of 25 at 2.6 eV and 23 at 4.0 eV. It is already over 1 at 0.3 eV, the lowest energy that is looked at, so no onset is given. A clear window, in which it stays under 1 just above the plasmon, is looked for only where the plasmon lies under 5 eV.", "The absorption of a small sphere of it in water has no strong, clear peak between 0.5 and 5 eV, but rises to 24 μm² per μm³ by 5 eV. The sphere's plasmon needs ε₁ near −3.5 and a small ε₂."]}, "run_times": {"this_property": ["r²SCAN single point with independent-particle optics (16 atoms, 256 k-points, 272 bands, k·p interpolation between the k-points): 3.6 min on 4 vCPUs (AMD EPYC)."]}}